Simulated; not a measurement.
{"series": "Selective deposition: Hacac [acetylacetone (enol)] on each surface", "what_changes": "the surface", "about": "These values are gathered from the members' own records, and the series may have further members that aren't given here. A pair of members is compared in the methods that have both. The methods disagree on it if two put it in opposite orders, each by more than any stated margin, and it's otherwise too close to tell if one is within that margin. Signs are counted likewise. A percentage is null where the mean size is within the margin. Agreement between methods doesn't show that they're right.", "quantities": [{"quantity": "the whole molecule's adsorption energy, in eV", "methods_and_checks": ["Plane-wave PAW DFT on slabs in the DFT code. Learned potentials proposed the structures, r²SCAN+rVV10 converged them, and any other method is a single point on those. Energies have no zero-point terms. The fastest of the searched reactions is taken for each member, by transition-state theory at 250 °C and 10 Pa, so its sort can change along the series. No rate can exceed the gas's collisions with a site. A star marks what is bound to the surface, and an amorphous face is one small patch, whose sites may not be typical. A product can fall back until its by-product leaves, or until a further step uses it up, which is assumed to take a second. An H atom that splits off an arriving molecule on a metal is assumed not to return. This method's transition states missed our check against measurements: r²SCAN+rVV10 put 18 of 19, mostly of small molecules on silicon and metals, lower against the gas than experiments do, and was off by 0.38 eV on average (76% of their mean size, or 3.7 decades in a rate at 250 °C), and rev-vdW-DF2 by 0.30 eV (59%). A second check judged r²SCAN+rVV10's mean errors by pass marks that we fixed beforehand. Its measurements are mostly of small molecules, and its desorptions mostly of weakly bound ones, near 200 K. The 55 free-energy barriers to desorption from metals were 22% off, mostly too high, which passes, but is no better than guessing one value for all (rev-vdW-DF2 was 30% off, mostly too low, and misses). Without Au and Ag r²SCAN+rVV10's error is 32%, which would miss. The 31 on bare oxides and graphite were 18% off, which passes (rev-vdW-DF2 was 29% off, and misses). The 20 prefactors of desorption were 1.5 decades off, mostly too high, which only just passes, but is no better than guessing one value for all. The 16 free-energy barriers to a first reaction on metals were 26% off, mostly too low, which misses (rev-vdW-DF2 was 26% off, mostly too low, and misses). The 14 free-energy barriers to a layer's decomposition on metals were 51% off, mostly too high, which misses, and is no better than guessing one value for all (rev-vdW-DF2 was 50% off, and misses). The worst was four times too high, in a perfect layer that left its fragments no free site, and 3 more layers gave no value. The 10 chances that a precursor reacts at a collision were 4.2 decades off, too high in 8, which misses, and is no better than guessing one value for all (rev-vdW-DF2 was 4.0 decades off, too high in 8, and misses). About half of those references are our estimates from the dose that saturates a face, whereas the calculation is for its best site. The 12 chances that H₂ or CH₄ reacts at a collision with a metal were 1.6 decades off, too high in 12, which passes (rev-vdW-DF2 was 1.0 decades off, too high in 10, and passes). The 43 full layers' densities were 27% off, which misses. On metals the outcome was right for 42 of 43 molecules that react on heating, and 18 of 27 that leave whole, which misses. Another 5 of its slowest cases hadn't ended. No rate was checked for a precursor of Mo, Ru or Hf, on a native oxide, or for any precursor on a layer. These are calculated steps on ideal slabs, and no forecast of whether or where a film grows, even where the methods agree. A rule that we built on such steps called 22 of 50 published cases of selective deposition rightly (44%), where always saying “no selectivity” gets 25."], "members": [{"member": "AlN(0001), with NH₂ on three in four of the top Al atoms and NH₃ on the rest", "r²SCAN+rVV10": -0.62, "rev-vdW-DF2": -0.52, "optB88-vdW": -0.71, "HSE06-D3(BJ)": -0.58, "ωB97M-V": -0.68}, {"member": "Cu₂O(100) with 5.6 bridging OH per nm² (a model of copper's native oxide)", "r²SCAN+rVV10": -0.9, "rev-vdW-DF2": -0.75, "optB88-vdW": -0.92, "HSE06-D3(BJ)": -0.91}, {"member": "Si(100)-(2×1), with one H on each dimer atom", "note": "Our H-terminated Si(100) is taken to keep all its H, but a dimer's loss of H₂ costs only 2.2 eV on average in r²SCAN+rVV10. So a hot face has some bare dimers, whose reactions are left out, and can outweigh those that are given.", "r²SCAN+rVV10": -0.38, "rev-vdW-DF2": -0.35, "optB88-vdW": -0.52, "HSE06-D3(BJ)": -0.43, "ωB97M-V": -0.54}, {"member": "a disordered RuO₂ layer on Ru(0001), with 3.8 OH per nm² (a model of ruthenium's native oxide)", "r²SCAN+rVV10": -1.42, "rev-vdW-DF2": -0.98, "optB88-vdW": -1.21}, {"member": "amorphous Al₂O₃ with 7.2 OH per nm²", "r²SCAN+rVV10": -1.44, "rev-vdW-DF2": -1.28, "optB88-vdW": -1.52, "HSE06-D3(BJ)": -1.39, "ωB97M-V": -1.5}, {"member": "amorphous HfO₂ with 6.7 OH per nm²", "r²SCAN+rVV10": -1.41, "rev-vdW-DF2": -1.16, "optB88-vdW": -1.46, "HSE06-D3(BJ)": -1.46, "ωB97M-V": -1.52}, {"member": "amorphous MoO₃ with 4.1 OH per nm² (a model of molybdenum's native oxide)", "note": "D3's coefficients for Mo switch near these structures, by a step of about 0.17 eV for each such atom, so HSE06-D3(BJ)'s values are less sure.", "r²SCAN+rVV10": -1.12, "rev-vdW-DF2": -0.87, "optB88-vdW": -1.15, "HSE06-D3(BJ)": -0.68, "ωB97M-V": -1.01}, {"member": "amorphous SiO₂ with 4.1 OH per nm²", "r²SCAN+rVV10": -1.15, "optB88-vdW": -1.32, "HSE06-D3(BJ)": -1.18, "ωB97M-V": -1.15}, {"member": "amorphous Si₃N₄ with 4.3 NH₂ and 4.3 NH per nm²", "r²SCAN+rVV10": -0.72, "rev-vdW-DF2": -0.67, "optB88-vdW": -0.85, "HSE06-D3(BJ)": -0.76, "ωB97M-V": -0.76}, {"member": "amorphous Ta₂O₅ with 4.7 OH per nm²", "r²SCAN+rVV10": -1.36, "rev-vdW-DF2": -1.17, "optB88-vdW": -1.46, "HSE06-D3(BJ)": -1.46, "ωB97M-V": -1.44}, {"member": "amorphous WO₃ with 4.1 OH per nm² (a model of tungsten's native oxide)", "note": "D3's coefficients for W switch near these structures, by a step of about 0.13 eV for each such atom, so HSE06-D3(BJ)'s values are less sure.", "r²SCAN+rVV10": -1.13, "rev-vdW-DF2": -0.92, "optB88-vdW": -1.18, "ωB97M-V": -1.1}, {"member": "bare C54-TiSi₂(001)", "r²SCAN+rVV10": -2.45, "rev-vdW-DF2": -2.29, "optB88-vdW": -2.38}, {"member": "bare Co(0001)", "r²SCAN+rVV10": -1.35, "rev-vdW-DF2": -1.01, "optB88-vdW": -1.0}, {"member": "bare Cu(111)", "r²SCAN+rVV10": -0.81, "rev-vdW-DF2": -0.54, "optB88-vdW": -0.69}, {"member": "bare Mo(110)", "r²SCAN+rVV10": -2.92, "rev-vdW-DF2": -2.55, "optB88-vdW": -2.43}, {"member": "bare Pt(111)", "r²SCAN+rVV10": -1.52, "rev-vdW-DF2": -1.1, "optB88-vdW": -1.13}, {"member": "bare Ru(0001)", "r²SCAN+rVV10": -2.17, "rev-vdW-DF2": -1.67, "optB88-vdW": -1.52}, {"member": "bare TiN(100)", "r²SCAN+rVV10": -2.19, "rev-vdW-DF2": -1.7, "optB88-vdW": -1.95}, {"member": "bare W(110)", "r²SCAN+rVV10": -3.12, "rev-vdW-DF2": -2.61, "optB88-vdW": -2.42}, {"member": "hydroxylated monoclinic ZrO₂(-111), with 4.5 bridging OH per nm²", "r²SCAN+rVV10": -1.27, "rev-vdW-DF2": -1.02, "optB88-vdW": -1.22, "HSE06-D3(BJ)": -1.25, "ωB97M-V": -1.34}, {"member": "methylated amorphous SiO₂ (a model of SiOCH), with 2.8 Si–CH₃ and 1.4 OH per nm²", "r²SCAN+rVV10": -0.84, "rev-vdW-DF2": -0.79, "optB88-vdW": -1.01, "HSE06-D3(BJ)": -0.89, "ωB97M-V": -0.87}, {"member": "wurtzite CoO(0001) with 5.7 bridging OH per nm² (a model of cobalt's native oxide)", "note": "One of its paths starts from a minimum at about -1.7 eV in r²SCAN+rVV10, which lies below the bound molecule but wasn't counted as whole. A molecule that settles there is held more firmly, and may face higher barriers, than is given. On the cobalt oxide, rev-vdW-DF2 and optB88-vdW nearly close the slab's gap (to 0.1 and 0.2 eV, against 0.9 in r²SCAN+rVV10 and 2.6 in HSE06-D3(BJ)), so their values there deserve less trust. For two layers' loss by heat they put the products 0.4 to 1.1 eV (18 to 36%) below r²SCAN+rVV10's, where HSE06-D3(BJ) put them 0.3 eV above.", "r²SCAN+rVV10": -0.89, "rev-vdW-DF2": -0.59, "optB88-vdW": -0.8, "HSE06-D3(BJ)": -0.72}, {"member": "β-Si₃N₄(0001) with 6.0 OH and 6.0 NH per nm²", "r²SCAN+rVV10": -0.8, "rev-vdW-DF2": -0.7, "optB88-vdW": -0.9, "HSE06-D3(BJ)": -0.78, "ωB97M-V": -0.85}]}, {"quantity": "the energy of the fastest reaction's top, from the reactants, in eV", "methods_and_checks": ["Plane-wave PAW DFT on slabs in the DFT code. Learned potentials proposed the structures, r²SCAN+rVV10 converged them, and any other method is a single point on those. Energies have no zero-point terms. The fastest of the searched reactions is taken for each member, by transition-state theory at 250 °C and 10 Pa, so its sort can change along the series. No rate can exceed the gas's collisions with a site. A star marks what is bound to the surface, and an amorphous face is one small patch, whose sites may not be typical. A product can fall back until its by-product leaves, or until a further step uses it up, which is assumed to take a second. An H atom that splits off an arriving molecule on a metal is assumed not to return. This method's transition states missed our check against measurements: r²SCAN+rVV10 put 18 of 19, mostly of small molecules on silicon and metals, lower against the gas than experiments do, and was off by 0.38 eV on average (76% of their mean size, or 3.7 decades in a rate at 250 °C), and rev-vdW-DF2 by 0.30 eV (59%). A second check judged r²SCAN+rVV10's mean errors by pass marks that we fixed beforehand. Its measurements are mostly of small molecules, and its desorptions mostly of weakly bound ones, near 200 K. The 55 free-energy barriers to desorption from metals were 22% off, mostly too high, which passes, but is no better than guessing one value for all (rev-vdW-DF2 was 30% off, mostly too low, and misses). Without Au and Ag r²SCAN+rVV10's error is 32%, which would miss. The 31 on bare oxides and graphite were 18% off, which passes (rev-vdW-DF2 was 29% off, and misses). The 20 prefactors of desorption were 1.5 decades off, mostly too high, which only just passes, but is no better than guessing one value for all. The 16 free-energy barriers to a first reaction on metals were 26% off, mostly too low, which misses (rev-vdW-DF2 was 26% off, mostly too low, and misses). The 14 free-energy barriers to a layer's decomposition on metals were 51% off, mostly too high, which misses, and is no better than guessing one value for all (rev-vdW-DF2 was 50% off, and misses). The worst was four times too high, in a perfect layer that left its fragments no free site, and 3 more layers gave no value. The 10 chances that a precursor reacts at a collision were 4.2 decades off, too high in 8, which misses, and is no better than guessing one value for all (rev-vdW-DF2 was 4.0 decades off, too high in 8, and misses). About half of those references are our estimates from the dose that saturates a face, whereas the calculation is for its best site. The 12 chances that H₂ or CH₄ reacts at a collision with a metal were 1.6 decades off, too high in 12, which passes (rev-vdW-DF2 was 1.0 decades off, too high in 10, and passes). The 43 full layers' densities were 27% off, which misses. On metals the outcome was right for 42 of 43 molecules that react on heating, and 18 of 27 that leave whole, which misses. Another 5 of its slowest cases hadn't ended. No rate was checked for a precursor of Mo, Ru or Hf, on a native oxide, or for any precursor on a layer. These are calculated steps on ideal slabs, and no forecast of whether or where a film grows, even where the methods agree. A rule that we built on such steps called 22 of 50 published cases of selective deposition rightly (44%), where always saying “no selectivity” gets 25."], "members": [{"member": "AlN(0001), with NH₂ on three in four of the top Al atoms and NH₃ on the rest", "note": "Hacac → C₅H₇O₂* + H*. Its top is no saddle, but a structure on the way that stands in for one, so it's rough.", "r²SCAN+rVV10": -0.03, "rev-vdW-DF2": 0.08, "optB88-vdW": -0.13, "HSE06-D3(BJ)": 0.0, "ωB97M-V": -0.14}, {"member": "Cu₂O(100) with 5.6 bridging OH per nm² (a model of copper's native oxide)", "note": "OH* + Hacac → acac* + H₂O.", "r²SCAN+rVV10": -0.24, "rev-vdW-DF2": 0.08, "optB88-vdW": -0.11, "HSE06-D3(BJ)": 0.12}, {"member": "Si(100)-(2×1), with one H on each dimer atom", "note": "Si–H* + Hacac → Si–acac* + H₂. A stretch of its way has no located saddle, and a higher one may lie there. Our H-terminated Si(100) is taken to keep all its H, but a dimer's loss of H₂ costs only 2.2 eV on average in r²SCAN+rVV10. So a hot face has some bare dimers, whose reactions are left out, and can outweigh those that are given.", "r²SCAN+rVV10": 0.9, "rev-vdW-DF2": 0.89, "optB88-vdW": 0.77, "HSE06-D3(BJ)": 0.95}, {"member": "amorphous Al₂O₃ with 7.2 OH per nm²", "note": "OH* + Hacac → acac* + H₂O. In r²SCAN+rVV10 its products lie 0.58 eV above that top, which can matter more to its rate.", "r²SCAN+rVV10": -0.85, "rev-vdW-DF2": -0.66, "optB88-vdW": -0.87, "HSE06-D3(BJ)": -0.76, "ωB97M-V": -0.92}, {"member": "amorphous HfO₂ with 6.7 OH per nm²", "note": "OH* + Hacac → acac* + H₂O. In r²SCAN+rVV10 its products lie 0.48 eV above that top, which can matter more to its rate.", "rev-vdW-DF2": -0.77, "optB88-vdW": -1.03, "HSE06-D3(BJ)": -1.06}, {"member": "amorphous MoO₃ with 4.1 OH per nm² (a model of molybdenum's native oxide)", "note": "OH* + Hacac → acac* + H₂O. Its rate, and any one energy for its whole equation, let the by-product leave as the product takes its settled form, which has more bonds to the face. No barrier to that was searched for, so the rate is an upper limit. In r²SCAN+rVV10 its products lie 0.28 eV above that top, which can matter more to its rate. D3's coefficients for Mo switch near these structures, by a step of about 0.17 eV for each such atom, so HSE06-D3(BJ)'s values are less sure.", "r²SCAN+rVV10": -0.54, "rev-vdW-DF2": -0.43, "optB88-vdW": -0.67, "HSE06-D3(BJ)": -0.51}, {"member": "amorphous SiO₂ with 4.1 OH per nm²", "note": "OH* + Hacac → acac* + H₂O. A stretch of its way has no located saddle, and a higher one may lie there. In r²SCAN+rVV10 its products lie 0.22 eV above that top, which can matter more to its rate.", "r²SCAN+rVV10": 0.2, "rev-vdW-DF2": 0.3, "optB88-vdW": 0.18, "HSE06-D3(BJ)": 0.27, "ωB97M-V": 0.28}, {"member": "amorphous Si₃N₄ with 4.3 NH₂ and 4.3 NH per nm²", "note": "NH₂* + Hacac → acac* + NH₃. Its top is the highest structure on the lowest way through all that DFT's search calculated, and may be no true saddle. Another reaction is quicker, but mostly turns back (Hacac → acac* + H*, by O–H scission, opening one of the face's Si–N bonds).", "r²SCAN+rVV10": 0.28, "rev-vdW-DF2": 0.41, "optB88-vdW": 0.19, "HSE06-D3(BJ)": 0.3, "ωB97M-V": 0.15}, {"member": "amorphous Ta₂O₅ with 4.7 OH per nm²", "note": "OH* + Hacac → acac* + H₂O. In r²SCAN+rVV10 its products lie 0.21 eV above that top, which can matter more to its rate.", "rev-vdW-DF2": -0.89, "optB88-vdW": -1.13, "HSE06-D3(BJ)": -1.02}, {"member": "amorphous WO₃ with 4.1 OH per nm² (a model of tungsten's native oxide)", "note": "Hacac → acac* + H*, by O–H scission. Its top is no saddle, but a structure on the way that stands in for one, so it's rough. D3's coefficients for W switch near these structures, by a step of about 0.13 eV for each such atom, so HSE06-D3(BJ)'s values are less sure.", "r²SCAN+rVV10": -0.4, "rev-vdW-DF2": -0.27, "optB88-vdW": -0.5, "HSE06-D3(BJ)": -0.23, "ωB97M-V": -0.19}, {"member": "bare C54-TiSi₂(001)", "note": "Hacac → acac* + H*, by O–H scission.", "r²SCAN+rVV10": -1.56, "rev-vdW-DF2": -1.43, "optB88-vdW": -1.46}, {"member": "bare Co(0001)", "note": "Hacac → C₅H₇O₂* + H*, by C–H scission.", "r²SCAN+rVV10": -0.83, "rev-vdW-DF2": -0.67, "optB88-vdW": -0.59}, {"member": "bare Cu(111)", "note": "Hacac → acac* + H*, by O–H scission.", "r²SCAN+rVV10": 0.19, "rev-vdW-DF2": 0.54, "optB88-vdW": 0.42}, {"member": "bare Mo(110)", "note": "Hacac → C₅H₇O₂* + H*, by C–H scission.", "r²SCAN+rVV10": -2.71, "rev-vdW-DF2": -2.35, "optB88-vdW": -2.2}, {"member": "bare Pt(111)", "note": "Hacac → acac* + H*, by O–H scission.", "r²SCAN+rVV10": -0.78, "rev-vdW-DF2": -0.43, "optB88-vdW": -0.5}, {"member": "bare Ru(0001)", "note": "Hacac → C₅H₇O₂* + H*, by C–H scission.", "r²SCAN+rVV10": -2.13, "rev-vdW-DF2": -1.64, "optB88-vdW": -1.47}, {"member": "bare TiN(100)", "note": "Hacac → acac* + H*, by O–H scission, with the H going to the face's N.", "rev-vdW-DF2": -0.92, "optB88-vdW": -1.09}, {"member": "bare W(110)", "note": "Hacac → C₅H₇O₂* + H*, by C–H scission.", "r²SCAN+rVV10": -2.93, "rev-vdW-DF2": -2.43, "optB88-vdW": -2.21}, {"member": "hydroxylated monoclinic ZrO₂(-111), with 4.5 bridging OH per nm²", "note": "OH* + Hacac → acac* + H₂O. In r²SCAN+rVV10 its products lie 0.37 eV above that top, which can matter more to its rate.", "r²SCAN+rVV10": -1.04, "rev-vdW-DF2": -0.82, "optB88-vdW": -1.04, "HSE06-D3(BJ)": -1.08, "ωB97M-V": -1.14}, {"member": "methylated amorphous SiO₂ (a model of SiOCH), with 2.8 Si–CH₃ and 1.4 OH per nm²", "note": "OH* + Hacac → acac* + H₂O. Its top is the highest structure on the lowest way through all that DFT's search calculated, and may be no true saddle.", "r²SCAN+rVV10": 0.29, "rev-vdW-DF2": 0.45, "optB88-vdW": 0.18, "HSE06-D3(BJ)": 0.33, "ωB97M-V": 0.2}, {"member": "wurtzite CoO(0001) with 5.7 bridging OH per nm² (a model of cobalt's native oxide)", "note": "OH* + Hacac → acac* + H₂O. One of its paths starts from a minimum at about -1.7 eV in r²SCAN+rVV10, which lies below the bound molecule but wasn't counted as whole. A molecule that settles there is held more firmly, and may face higher barriers, than is given. On the cobalt oxide, rev-vdW-DF2 and optB88-vdW nearly close the slab's gap (to 0.1 and 0.2 eV, against 0.9 in r²SCAN+rVV10 and 2.6 in HSE06-D3(BJ)), so their values there deserve less trust. For two layers' loss by heat they put the products 0.4 to 1.1 eV (18 to 36%) below r²SCAN+rVV10's, where HSE06-D3(BJ) put them 0.3 eV above.", "r²SCAN+rVV10": -0.79, "rev-vdW-DF2": -0.42, "optB88-vdW": -0.66, "HSE06-D3(BJ)": -0.6}, {"member": "β-Si₃N₄(0001) with 6.0 OH and 6.0 NH per nm²", "note": "OH* + Hacac → acac* + H₂O.", "r²SCAN+rVV10": 1.31, "rev-vdW-DF2": 1.37, "optB88-vdW": 1.22, "HSE06-D3(BJ)": 1.38, "ωB97M-V": 1.4}]}, {"quantity": "the fastest reaction's barrier from the bound molecule, in eV", "methods_and_checks": ["Plane-wave PAW DFT on slabs in the DFT code. Learned potentials proposed the structures, r²SCAN+rVV10 converged them, and any other method is a single point on those. Energies have no zero-point terms. The fastest of the searched reactions is taken for each member, by transition-state theory at 250 °C and 10 Pa, so its sort can change along the series. No rate can exceed the gas's collisions with a site. A star marks what is bound to the surface, and an amorphous face is one small patch, whose sites may not be typical. A product can fall back until its by-product leaves, or until a further step uses it up, which is assumed to take a second. An H atom that splits off an arriving molecule on a metal is assumed not to return. This method's transition states missed our check against measurements: r²SCAN+rVV10 put 18 of 19, mostly of small molecules on silicon and metals, lower against the gas than experiments do, and was off by 0.38 eV on average (76% of their mean size, or 3.7 decades in a rate at 250 °C), and rev-vdW-DF2 by 0.30 eV (59%). A second check judged r²SCAN+rVV10's mean errors by pass marks that we fixed beforehand. Its measurements are mostly of small molecules, and its desorptions mostly of weakly bound ones, near 200 K. The 55 free-energy barriers to desorption from metals were 22% off, mostly too high, which passes, but is no better than guessing one value for all (rev-vdW-DF2 was 30% off, mostly too low, and misses). Without Au and Ag r²SCAN+rVV10's error is 32%, which would miss. The 31 on bare oxides and graphite were 18% off, which passes (rev-vdW-DF2 was 29% off, and misses). The 20 prefactors of desorption were 1.5 decades off, mostly too high, which only just passes, but is no better than guessing one value for all. The 16 free-energy barriers to a first reaction on metals were 26% off, mostly too low, which misses (rev-vdW-DF2 was 26% off, mostly too low, and misses). The 14 free-energy barriers to a layer's decomposition on metals were 51% off, mostly too high, which misses, and is no better than guessing one value for all (rev-vdW-DF2 was 50% off, and misses). The worst was four times too high, in a perfect layer that left its fragments no free site, and 3 more layers gave no value. The 10 chances that a precursor reacts at a collision were 4.2 decades off, too high in 8, which misses, and is no better than guessing one value for all (rev-vdW-DF2 was 4.0 decades off, too high in 8, and misses). About half of those references are our estimates from the dose that saturates a face, whereas the calculation is for its best site. The 12 chances that H₂ or CH₄ reacts at a collision with a metal were 1.6 decades off, too high in 12, which passes (rev-vdW-DF2 was 1.0 decades off, too high in 10, and passes). The 43 full layers' densities were 27% off, which misses. On metals the outcome was right for 42 of 43 molecules that react on heating, and 18 of 27 that leave whole, which misses. Another 5 of its slowest cases hadn't ended. No rate was checked for a precursor of Mo, Ru or Hf, on a native oxide, or for any precursor on a layer. These are calculated steps on ideal slabs, and no forecast of whether or where a film grows, even where the methods agree. A rule that we built on such steps called 22 of 50 published cases of selective deposition rightly (44%), where always saying “no selectivity” gets 25."], "members": [{"member": "AlN(0001), with NH₂ on three in four of the top Al atoms and NH₃ on the rest", "note": "Hacac → C₅H₇O₂* + H*. Its top is no saddle, but a structure on the way that stands in for one, so it's rough.", "r²SCAN+rVV10": 0.6, "rev-vdW-DF2": 0.61, "optB88-vdW": 0.58, "HSE06-D3(BJ)": 0.57, "ωB97M-V": 0.55}, {"member": "Cu₂O(100) with 5.6 bridging OH per nm² (a model of copper's native oxide)", "note": "OH* + Hacac → acac* + H₂O.", "r²SCAN+rVV10": 0.66, "rev-vdW-DF2": 0.83, "optB88-vdW": 0.81, "HSE06-D3(BJ)": 1.03}, {"member": "Si(100)-(2×1), with one H on each dimer atom", "note": "Si–H* + Hacac → Si–acac* + H₂. A stretch of its way has no located saddle, and a higher one may lie there. Our H-terminated Si(100) is taken to keep all its H, but a dimer's loss of H₂ costs only 2.2 eV on average in r²SCAN+rVV10. So a hot face has some bare dimers, whose reactions are left out, and can outweigh those that are given.", "r²SCAN+rVV10": 1.28, "rev-vdW-DF2": 1.25, "optB88-vdW": 1.29, "HSE06-D3(BJ)": 1.38, "ωB97M-V": 1.61}, {"member": "amorphous Al₂O₃ with 7.2 OH per nm²", "note": "OH* + Hacac → acac* + H₂O. In r²SCAN+rVV10 its products lie 0.58 eV above that top, which can matter more to its rate.", "r²SCAN+rVV10": 0.59, "rev-vdW-DF2": 0.61, "optB88-vdW": 0.65, "HSE06-D3(BJ)": 0.63, "ωB97M-V": 0.58}, {"member": "amorphous HfO₂ with 6.7 OH per nm²", "note": "OH* + Hacac → acac* + H₂O. In r²SCAN+rVV10 its products lie 0.48 eV above that top, which can matter more to its rate.", "rev-vdW-DF2": 0.4, "optB88-vdW": 0.42, "HSE06-D3(BJ)": 0.4, "ωB97M-V": 0.47}, {"member": "amorphous MoO₃ with 4.1 OH per nm² (a model of molybdenum's native oxide)", "note": "OH* + Hacac → acac* + H₂O. Its rate, and any one energy for its whole equation, let the by-product leave as the product takes its settled form, which has more bonds to the face. No barrier to that was searched for, so the rate is an upper limit. In r²SCAN+rVV10 its products lie 0.28 eV above that top, which can matter more to its rate. D3's coefficients for Mo switch near these structures, by a step of about 0.17 eV for each such atom, so HSE06-D3(BJ)'s values are less sure.", "r²SCAN+rVV10": 0.58, "rev-vdW-DF2": 0.44, "optB88-vdW": 0.48, "HSE06-D3(BJ)": 0.17}, {"member": "amorphous SiO₂ with 4.1 OH per nm²", "note": "OH* + Hacac → acac* + H₂O. A stretch of its way has no located saddle, and a higher one may lie there. In r²SCAN+rVV10 its products lie 0.22 eV above that top, which can matter more to its rate.", "r²SCAN+rVV10": 1.35, "rev-vdW-DF2": 1.36, "optB88-vdW": 1.5, "ωB97M-V": 1.43}, {"member": "amorphous Si₃N₄ with 4.3 NH₂ and 4.3 NH per nm²", "note": "NH₂* + Hacac → acac* + NH₃. Its top is the highest structure on the lowest way through all that DFT's search calculated, and may be no true saddle. Another reaction is quicker, but mostly turns back (Hacac → acac* + H*, by O–H scission, opening one of the face's Si–N bonds).", "r²SCAN+rVV10": 1.0, "rev-vdW-DF2": 1.08, "optB88-vdW": 1.03, "HSE06-D3(BJ)": 1.06, "ωB97M-V": 0.92}, {"member": "amorphous Ta₂O₅ with 4.7 OH per nm²", "note": "OH* + Hacac → acac* + H₂O. In r²SCAN+rVV10 its products lie 0.21 eV above that top, which can matter more to its rate.", "r²SCAN+rVV10": 0.3, "rev-vdW-DF2": 0.29, "optB88-vdW": 0.33, "HSE06-D3(BJ)": 0.44, "ωB97M-V": 0.39}, {"member": "amorphous WO₃ with 4.1 OH per nm² (a model of tungsten's native oxide)", "note": "Hacac → acac* + H*, by O–H scission. Its top is no saddle, but a structure on the way that stands in for one, so it's rough. D3's coefficients for W switch near these structures, by a step of about 0.13 eV for each such atom, so HSE06-D3(BJ)'s values are less sure.", "r²SCAN+rVV10": 0.72, "rev-vdW-DF2": 0.65, "optB88-vdW": 0.68, "HSE06-D3(BJ)": 0.84, "ωB97M-V": 0.91}, {"member": "bare C54-TiSi₂(001)", "note": "Hacac → acac* + H*, by O–H scission.", "r²SCAN+rVV10": 0.89, "rev-vdW-DF2": 0.86, "optB88-vdW": 0.92}, {"member": "bare Co(0001)", "note": "Hacac → C₅H₇O₂* + H*, by C–H scission.", "r²SCAN+rVV10": 0.52, "rev-vdW-DF2": 0.34, "optB88-vdW": 0.42}, {"member": "bare Cu(111)", "note": "Hacac → acac* + H*, by O–H scission.", "r²SCAN+rVV10": 1.0, "rev-vdW-DF2": 1.08, "optB88-vdW": 1.11}, {"member": "bare Mo(110)", "note": "Hacac → C₅H₇O₂* + H*, by C–H scission.", "r²SCAN+rVV10": 0.21, "rev-vdW-DF2": 0.19, "optB88-vdW": 0.23}, {"member": "bare Pt(111)", "note": "Hacac → acac* + H*, by O–H scission.", "r²SCAN+rVV10": 0.74, "rev-vdW-DF2": 0.67, "optB88-vdW": 0.62}, {"member": "bare Ru(0001)", "note": "Hacac → C₅H₇O₂* + H*, by C–H scission.", "r²SCAN+rVV10": 0.03, "rev-vdW-DF2": 0.03, "optB88-vdW": 0.06}, {"member": "bare TiN(100)", "note": "Hacac → acac* + H*, by O–H scission, with the H going to the face's N.", "rev-vdW-DF2": 0.78, "optB88-vdW": 0.86}, {"member": "bare W(110)", "note": "Hacac → C₅H₇O₂* + H*, by C–H scission.", "r²SCAN+rVV10": 0.19, "rev-vdW-DF2": 0.18, "optB88-vdW": 0.21}, {"member": "hydroxylated monoclinic ZrO₂(-111), with 4.5 bridging OH per nm²", "note": "OH* + Hacac → acac* + H₂O. In r²SCAN+rVV10 its products lie 0.37 eV above that top, which can matter more to its rate.", "r²SCAN+rVV10": 0.23, "rev-vdW-DF2": 0.2, "optB88-vdW": 0.18, "HSE06-D3(BJ)": 0.18, "ωB97M-V": 0.2}, {"member": "methylated amorphous SiO₂ (a model of SiOCH), with 2.8 Si–CH₃ and 1.4 OH per nm²", "note": "OH* + Hacac → acac* + H₂O. Its top is the highest structure on the lowest way through all that DFT's search calculated, and may be no true saddle.", "r²SCAN+rVV10": 1.14, "optB88-vdW": 1.19, "HSE06-D3(BJ)": 1.22}, {"member": "wurtzite CoO(0001) with 5.7 bridging OH per nm² (a model of cobalt's native oxide)", "note": "OH* + Hacac → acac* + H₂O. One of its paths starts from a minimum at about -1.7 eV in r²SCAN+rVV10, which lies below the bound molecule but wasn't counted as whole. A molecule that settles there is held more firmly, and may face higher barriers, than is given. On the cobalt oxide, rev-vdW-DF2 and optB88-vdW nearly close the slab's gap (to 0.1 and 0.2 eV, against 0.9 in r²SCAN+rVV10 and 2.6 in HSE06-D3(BJ)), so their values there deserve less trust. For two layers' loss by heat they put the products 0.4 to 1.1 eV (18 to 36%) below r²SCAN+rVV10's, where HSE06-D3(BJ) put them 0.3 eV above.", "r²SCAN+rVV10": 0.1, "rev-vdW-DF2": 0.17, "optB88-vdW": 0.14, "HSE06-D3(BJ)": 0.12}, {"member": "β-Si₃N₄(0001) with 6.0 OH and 6.0 NH per nm²", "note": "OH* + Hacac → acac* + H₂O.", "r²SCAN+rVV10": 2.11, "rev-vdW-DF2": 2.07, "optB88-vdW": 2.11, "HSE06-D3(BJ)": 2.16, "ωB97M-V": 2.25}]}, {"quantity": "the fastest reaction's effective free-energy barrier G at 250 °C and 10 Pa, in eV, such that its rate for a site is (kT/h) exp(−G/kT)"}]}